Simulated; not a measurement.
{"formula": "LaNiZn11", "space_group": "C2/m", "property": "orbital make-up of the electronic states", "method": {"name": "r²SCAN, with Löwdin's projections of the states", "program": "our DFT code", "known_error": "In our tests on 61 crystals, our DFT code and VASP agreed within 0.05 eV on a centre and 1 point on a share nine times in ten, but another choice of orbitals often changes a share by 10 to 60% of itself, and typically moves a centre by 0.1 eV, or by 0.3 for an early metal's d and 0.7 for a metal's p."}, "notes": ["Our DFT code projects the states on free atoms' orbitals, made orthogonal by Löwdin's method, and our own script averages over energy, so counts and shares are approximate.", "A shell's centre is the mean energy of the middle 80% of its filled states, over all its element's atoms, and its marks are the means around their 10% and 90% points. Its count includes its share of the bonds, so a formally empty shell has one too.", "In our tests against measurement (in arXiv:1505.05245 and arXiv:2007.11150), r²SCAN put the d states of Zn and Cd 1.6 to 3.2 eV too high.", "Energies are from the Fermi level, and states are counted down to −12 eV, or −17 for La 5d and Zn 3d. A shell may have gaps between its marks, so its centre is a mean and needn't be a level. Weight in a distant band can pull a mark far out, and the centre too.", "Densities of states are of both spins, and are converged to about 5%, except beside narrow peaks and in dips. Those at the Fermi level are averaged over about 0.1 eV, so beside a steep edge they take in its tail.", "The d shell of La is wide enough to take in part of the neighbours' states, so its weight in the filled states and at the Fermi level can be too high.", "The f shell of La is empty in the free atom, so its count is mixed in from other states, and its weight in the filled states and at the Fermi level depends much on the projection."], "caution": "Some of these results are doubtful; see the notes after them.", "structure": {"cell": {"a": 4.979, "b": 12.622, "c": 6.791, "beta": 111.05}, "sites": [["La", "2a", 0, 0, 0], ["Ni", "2d", 0, 0.5, 0.5], ["Zn", "2c", 0, 0, 0.5], ["Zn", "4e", 0.25, 0.25, 0], ["Zn", "8j", 0.1091, 0.3889, 0.2319], ["Zn", "8j", 0.1942, 0.1743, 0.3613]], "relaxed_in": "r²SCAN", "starting_structure": "a calculated one from the Alexandria database"}, "values": {"filled_shells": {"La 5d": {"electrons_per_atom": 3.5, "centre_eV": -2.15, "lower_mark_eV": -6.7, "upper_mark_eV": -0.3}, "La 4f": {"electrons_per_atom": 0.2, "centre_eV": -1.88, "lower_mark_eV": -6.4, "upper_mark_eV": -0.2}, "Ni 3d": {"electrons_per_atom": 9.1, "centre_eV": -1.72, "lower_mark_eV": -2.9, "upper_mark_eV": -0.7}, "Zn 3d": {"electrons_per_atom": 10.0, "centre_eV": -7.59, "lower_mark_eV": -8.3, "upper_mark_eV": -7.0}}, "states_at_the_fermi_level_per_eV_per_atom": 0.35, "mean_states_per_eV_per_atom_in_ranges_from_the_fermi_level": {"−1.5 to 0 eV": 0.48, "−0.3 to 0 eV": 0.4, "0 to 0.3 eV": 0.28, "0 to 1.5 eV": 0.26}, "shares_at_the_fermi_level_percent": {"La 5d": 21, "Ni 3d": 17, "Zn 3d": 2, "La 4f": 2, "the rest": 59}, "states_at_the_fermi_level_per_eV_per_atom_of_its_element": {"La 5d": 0.94, "La 4f": 0.086, "Ni 3d": 0.76, "Zn 3d": 0.008}}, "ground_state": {"method": "r²SCAN", "program": "our DFT code", "energy_above_hull_meV_per_atom": 63, "magnetic_order": "none"}, "notes_on_the_results": {"notes": ["Within 1.5 eV of the Fermi level the density of states, per eV and atom and averaged over about 0.1 eV, is highest (0.63) at −1.15 eV. It stays above half of that from −2.88 to +0.03 eV, which reaches beyond those 1.5 eV. Within 1.5 eV of the Fermi level it is lowest (0.24) at +0.55 eV.", "The rest of the states lies in shells that aren't named, such as most elements' outer s, or in no orbital, as between the atoms. At the Fermi level it is so large that the named shells are a poor description. Most metals' empty p shells aren't projected on, so their neighbours' counts and shares take in part of that weight."]}, "run_times": {"this_property": ["Our DFT code, r²SCAN single point with density of states (13 atoms, 384 k-points, 2,475-point k-mesh for the density of states): 79 s on 16 vCPUs (AMD EPYC)."]}}